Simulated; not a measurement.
{"material": "RuAl(110) on AlF₃(11−20) (rhombohedral trifluoride structure)", "family": "metal films on oxides and halides", "design": {"metal": "RuAl(110)", "substrate": "AlF3(11-20)"}, "interface": "RuAl(110) on AlF₃(11−20) (rhombohedral trifluoride structure)", "metal_structure": "caesium chloride", "model": "A clean film on a clean face, at 0 K. It is strained to a common cell with at least six of its atoms to a layer, and never to a smaller one or a multiple of that, even where the two lattices match, so it usually meets the face at many different sites. The work of adhesion is the work to part them, or twice the metal's surface energy if that is less. The contact angle follows from it by the Young–Dupré equation.", "method": "r²SCAN+rVV10 with PAW at 450 eV, in the DFT code. The learned potential PET-MAD searched for the face's reconstruction and the film's placing, and DFT relaxed the lowest that it found, with the ceramic's lower half held and the film's outer layers rigid. There is no dipole correction. Each material's crystal and surface energy, and an insulator's band edges, were calculated once beforehand, and aren't among this design's timed runs.", "check_against_measurements": {"summary": "The work of adhesion was compared with published wetting, mostly read at second hand (Harding 1970, Ogino 1973, Li 1992, Gladkikh 2015, and others). Nearly all is of liquid drops, whose works were divided by 0.78, the median ratio of the liquids' measured tensions to the calculated surface energies. On 46 pairs, changes were 0.73 J/m² off, against 0.84 for predicting none, but changes of substrate alone were no better than predicting none, and Fe, Co and Ni on silica came out about 1 J/m² too low. So the least change is supported only for a change of metal. A single contact angle, fitted to all pairs, does better, at 0.60. Pairs that reacted in the laboratory were left out, though some are allowed here, such as Ti on MgO. The angle was not scored, and the height and the barrier are unchecked. Three pairs that were found later, on Y₂O₃ and BaTiO₃, were missed by 0.4 to 0.6 J/m², and leave those figures nearly as they are. Only 16 of the listed crystals were compared, so the rest are unchecked, as are films of Sb, Bi and compounds.", "properties": {"work of adhesion": {"bar": "missed, with an error in a change of 0.73 J/m² where at most 0.45 was allowed, and 73% of signs right where 80% were needed", "least_change_taken_as_resolved": "0.8 J/m²"}}, "failed": {"a work of adhesion's change between two substrates": "an error in a change of 0.68 J/m², against a bar of 0.45 and 0.60 for predicting no change"}}, "known_limit": "The work to part is the strained film's, while the metal's surface energy is the unstrained one. The contact angle, the cap on the work of adhesion and any interface energy therefore mix the two, and may be biased where the strain changes the film's area by over 5%, as it does in this cell. The size of that bias wasn't calculated.", "warnings": ["The film is perfectly ordered, and none of its elements is let gather at a face. Its contact angle is only formal."], "work_of_adhesion_J_per_m2": 0.36, "work_to_part_J_per_m2": 0.36, "work_to_part_before_sides_relax_J_per_m2": 0.4, "work_to_part_by_PET_MAD_J_per_m2": 0.34, "given_back_as_sides_relax_J_per_m2": {"film": 0.02, "ceramic": 0.02}, "contact_angle_degrees": 150, "metal_surface_energy_J_per_m2": 2.7, "ceramic_surface_energy_mean_of_both_faces_J_per_m2": 1.27, "first_layer_above_highest_ceramic_atom_angstrom": 2.56, "first_layer_to_nearest_ceramic_atom": {"Al–F": {"least_angstrom": 3.4, "mean_angstrom": 3.44, "film_atoms": 3, "film_atoms_near_the_least": 3, "near_means_within_angstrom": 0.35}, "Al–Al": {"least_angstrom": 4.23, "mean_angstrom": 4.26, "film_atoms": 3, "film_atoms_near_the_least": 3, "near_means_within_angstrom": 0.35}, "Ru–F": {"least_angstrom": 2.49, "mean_angstrom": 2.92, "film_atoms": 3, "film_atoms_near_the_least": 2, "near_means_within_angstrom": 0.35}, "Ru–Al": {"least_angstrom": 3.82, "mean_angstrom": 4.17, "film_atoms": 3, "film_atoms_near_the_least": 2, "near_means_within_angstrom": 0.35}}, "in_the_top_angstrom_of_a_cell_of_the_bare_face": "3 F", "area_angstrom2": 34.6, "film_principal_strains": [-0.011, -0.0688], "angle_as_laid_between_film_shortest_in_plane_bond_and_face_shortest_repeat_degrees": 0.0, "k_mesh": [5, 4, 1], "electron_barrier_with_HSE06_edges_eV": 1.67, "ceramic_HSE06_gap_on_its_mesh_eV": 10.71, "barrier_range_over_the_middle_atoms_eV": 0.17, "barrier_definition": "The bulk's HSE06 conduction edge, lined up on the electrostatic potential at the slab's middle atoms, less the slab's r²SCAN+rVV10 Fermi level. The range is the span of those atoms' line-ups. That span is between single sites of a thin, relaxed slab, and isn't the mean's error. In 173 test designs the innermost atoms alone moved the mean by at most about 0.25 eV.", "bulk_HSE06_and_r2SCAN_edges_seconds_on_16_CPUs": 45, "crystals": ["AlF₃ is indexed in R-3c, with a = 4.802 Å, c = 12.491 Å, as DFT relaxed it. It started from the Crystallography Open Database's entry 1000467, which PET-MAD relaxed first.", "RuAl is indexed in Pm-3m, with a = 2.977 Å, as DFT relaxed it. It started from the Crystallography Open Database's entry 1527371, which PET-MAD relaxed first."], "structure_relaxed_by_PET_MAD": {"cell_angstrom": [[0.284, 4.994, 0.0], [-6.934, 0.0, 0.0], [0.0, 0.0, 29.643]], "elements": ["F", "F", "F", "Al", "Al", "F", "F", "F", "F", "F", "F", "Al", "Al", "F", "F", "F", "F", "F", "F", "Al", "Al", "F", "F", "F", "F", "F", "F", "Al", "Al", "F", "F", "F", "Al", "Al", "Al", "Ru", "Ru", "Ru", "Al", "Al", "Al", "Ru", "Ru", "Ru", "Al", "Al", "Al", "Ru", "Ru", "Ru", "Al", "Al", "Al", "Ru", "Ru", "Ru"], "positions_angstrom": [[-3.936, 0.872, 5.5], [-6.182, 4.122, 5.5], [-1.734, 0.0, 6.392], [-6.637, 4.937, 6.85], [-3.481, 0.057, 6.85], [-4.917, 4.994, 7.476], [-0.208, 1.531, 7.646], [-2.976, 3.464, 7.646], [-0.15, 3.963, 8.249], [-3.035, 1.031, 8.248], [-5.059, 2.497, 8.707], [-3.332, 2.525, 9.167], [-6.786, 2.47, 9.167], [-1.592, 2.497, 9.636], [-6.526, 0.996, 10.129], [-3.591, 3.998, 10.129], [-3.716, 1.547, 10.673], [-6.402, 3.447, 10.672], [-1.449, 4.994, 11.125], [-6.64, 4.966, 11.546], [-3.477, 0.027, 11.545], [-5.2, -0.002, 12.058], [-0.302, 1.467, 12.51], [-2.875, 3.529, 12.513], [-0.075, 4.056, 13.133], [-3.11, 0.936, 13.13], [-5.056, 2.5, 13.287], [-3.322, 2.529, 13.869], [-6.787, 2.461, 13.869], [-1.589, 2.489, 14.406], [-3.811, 3.314, 15.267], [-6.296, 1.676, 15.269], [-3.677, 5.694, 17.816], [-1.266, 7.357, 17.826], [-5.782, 9.038, 17.817], [-3.517, 8.185, 17.617], [-1.404, 4.861, 17.712], [-5.942, 6.541, 17.613], [-4.732, 7.365, 19.813], [-2.337, 9.015, 19.84], [-7.128, 5.711, 19.84], [-2.47, 6.527, 19.906], [-6.995, 8.2, 19.904], [-4.875, 4.869, 19.9], [-3.67, 5.695, 22.038], [-1.264, 7.36, 22.038], [-5.792, 9.025, 22.038], [-3.528, 8.192, 22.038], [-1.406, 4.863, 22.038], [-5.934, 6.528, 22.038], [-4.731, 7.36, 24.143], [-2.325, 9.025, 24.143], [-7.137, 5.695, 24.143], [-2.467, 6.528, 24.143], [-6.995, 8.192, 24.143], [-4.873, 4.863, 24.143]]}, "structure_relaxed_by_DFT": {"cell_angstrom": [[0.284, 4.994, 0.0], [-6.934, 0.0, 0.0], [0.0, 0.0, 29.643]], "elements": ["F", "F", "F", "Al", "Al", "F", "F", "F", "F", "F", "F", "Al", "Al", "F", "F", "F", "F", "F", "F", "Al", "Al", "F", "F", "F", "F", "F", "F", "Al", "Al", "F", "F", "F", "Al", "Al", "Al", "Ru", "Ru", "Ru", "Al", "Al", "Al", "Ru", "Ru", "Ru", "Al", "Al", "Al", "Ru", "Ru", "Ru", "Al", "Al", "Al", "Ru", "Ru", "Ru"], "positions_angstrom": [[-3.936, 0.872, 5.5], [-6.182, 4.122, 5.5], [-1.734, 0.0, 6.392], [-6.637, 4.937, 6.85], [-3.481, 0.057, 6.85], [-4.917, 4.994, 7.476], [-0.208, 1.531, 7.646], [-2.976, 3.464, 7.646], [-0.15, 3.963, 8.249], [-3.035, 1.031, 8.248], [-5.059, 2.497, 8.707], [-3.332, 2.525, 9.167], [-6.786, 2.47, 9.167], [-1.592, 2.497, 9.636], [-6.526, 0.996, 10.129], [-3.591, 3.998, 10.129], [-3.71, 1.524, 10.636], [-6.405, 3.469, 10.635], [-1.449, 4.991, 11.107], [-6.645, 4.963, 11.581], [-3.47, 0.027, 11.581], [-5.199, -0.001, 12.032], [-0.296, 1.469, 12.492], [-2.887, 3.521, 12.496], [-0.068, 4.02, 13.1], [-3.111, 0.965, 13.102], [-5.056, 2.494, 13.299], [-3.328, 2.549, 13.9], [-6.783, 2.433, 13.9], [-1.588, 2.493, 14.379], [-3.805, 3.534, 15.155], [-6.311, 1.426, 15.138], [-3.672, 5.727, 17.764], [-1.266, 7.375, 17.777], [-5.793, 9.03, 17.767], [-3.512, 8.216, 17.634], [-1.408, 4.878, 17.731], [-5.951, 6.538, 17.628], [-4.733, 7.376, 19.828], [-2.337, 9.031, 19.868], [-7.129, 5.72, 19.866], [-2.47, 6.542, 19.876], [-6.997, 8.21, 19.876], [-4.875, 4.88, 19.865], [-3.672, 5.71, 22.01], [-1.266, 7.375, 22.01], [-5.794, 9.04, 22.01], [-3.53, 8.207, 22.01], [-1.408, 4.878, 22.01], [-5.936, 6.542, 22.01], [-4.733, 7.375, 24.115], [-2.327, 9.04, 24.115], [-7.139, 5.71, 24.115], [-2.469, 6.542, 24.116], [-6.997, 8.207, 24.116], [-4.875, 4.878, 24.116]]}, "run_times": ["search of a film's placings with PET-MAD (56 atoms): 66 s on 16 vCPUs (AMD EPYC).", "r²SCAN+rVV10 relaxation of a slab, 5 runs (24 to 56 atoms): 31 to 73 s each on 16 vCPUs (AMD EPYC, Intel Xeon).", "r²SCAN+rVV10 levels of a slab (56 atoms): 23 s on 16 vCPUs (AMD EPYC)."]}